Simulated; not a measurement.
{"formula": "Ni3Rh2Pt4", "space_group": "C2/m", "property": "orbital make-up of the electronic states", "method": {"name": "r²SCAN, with Löwdin's projections of the states", "program": "our DFT code", "known_error": "In our tests on 61 crystals, our DFT code and VASP agreed within 0.05 eV on a centre and 1 point on a share nine times in ten, but another choice of orbitals often changes a share by 10 to 60% of itself, and typically moves a centre by 0.1 eV, or by 0.3 for an early metal's d and 0.7 for a metal's p."}, "notes": ["Our DFT code projects the states on free atoms' orbitals, made orthogonal by Löwdin's method, and our own script averages over energy, so counts and shares are approximate.", "A shell's centre is the mean energy of the middle 80% of its filled states, over all its element's atoms, and its marks are the means around their 10% and 90% points. Its count includes its share of the bonds, so a formally empty shell has one too.", "Energies are from the Fermi level, and states are counted down to −12 eV. A shell may have gaps between its marks, so its centre is a mean and needn't be a level. Weight in a distant band can pull a mark far out, and the centre too.", "Densities of states are of both spins, and are converged to about 5%, except beside narrow peaks and in dips. Those at the Fermi level are averaged over about 0.1 eV, so beside a steep edge they take in its tail.", "The rest of the states lies in shells that aren't named, such as most elements' outer s, or in no orbital, as between the atoms. Most metals' empty p shells aren't projected on, so their neighbours' counts and shares take in part of that weight.", "These states are calculated without spin–orbit coupling, which would split Pt 5d.", "The remaining notes are on the crystal's structure and ground state.", "The magnetic orders were compared without spin–orbit coupling, which is strong on Rh, and can change which is lowest.", "r²SCAN can give a metal moments that are too large, or that the real one lacks, and can choose the wrong order."], "structure": {"cell": {"a": 11.465, "b": 3.723, "c": 6.066, "beta": 108.69}, "sites": [["Ni", "2a", 0, 0, 0], ["Ni", "4i", 0.1104, 0, 0.6707], ["Rh", "4i", 0.3337, 0, 0.0025], ["Pt", "4i", 0.2257, 0, 0.3301], ["Pt", "4i", 0.4507, 0, 0.6743]], "relaxed_in": "r²SCAN", "starting_structure": "a calculated one from the Alexandria database"}, "values": {"filled_shells": {"Ni 3d": {"electrons_per_atom": 8.7, "centre_eV": -2.11, "lower_mark_eV": -4.3, "upper_mark_eV": -0.6}, "Rh 4d": {"electrons_per_atom": 8.2, "centre_eV": -3.0, "lower_mark_eV": -5.6, "upper_mark_eV": -0.6}, "Pt 5d": {"electrons_per_atom": 8.9, "centre_eV": -3.72, "lower_mark_eV": -6.1, "upper_mark_eV": -0.9}}, "states_at_the_fermi_level_per_eV_per_atom": 0.99, "mean_states_per_eV_per_atom_in_ranges_from_the_fermi_level": {"−1.5 to 0 eV": 1.48, "−0.3 to 0 eV": 0.99, "0 to 0.3 eV": 1.01, "0 to 1.5 eV": 0.71}, "shares_at_the_fermi_level_percent": {"Ni 3d": 35, "Pt 5d": 31, "Rh 4d": 26, "the rest": 7}, "states_at_the_fermi_level_per_eV_per_atom_of_its_element": {"Ni 3d": 1.04, "Rh 4d": 1.16, "Pt 5d": 0.7}}, "ground_state": {"method": "r²SCAN", "program": "our DFT code", "energy_above_hull_meV_per_atom": 37, "magnetic_order": "ferromagnetic"}, "notes_on_the_results": {"notes": ["Within 1.5 eV of the Fermi level the density of states, per eV and atom and averaged over about 0.1 eV, is highest (1.86) at −1.35 eV. Within 1.5 eV of the Fermi level it is lowest (0.27) at the upper end of that range."]}, "run_times": {"this_property": ["Our DFT code, r²SCAN single point with density of states (9 atoms, 600 k-points, 4,332-point k-mesh for the density of states, spin-polarised): 2.9 min on 16 vCPUs (AMD EPYC)."]}}